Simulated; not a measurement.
{"formula": "YBiPdSe3", "space_group": "Cmcm", "property": "plasma frequency and Fermi velocity", "method": {"name": "r²SCAN+rVV10", "program": "The DFT code and BoltzTraP2 26.3.1", "known_error": "In our tests on 28 metals, its plasma frequencies missed the measured ones by 13% in the median and were mostly too high, most of all in the magnets Fe and FeSn, at 1.7 and 2.6 times the measured."}, "notes": ["BoltzTraP2 interpolated the bands from 339 irreducible k-points. The sums over the Fermi surface are at 300 K, without spin–orbit coupling. The plasma frequency is Drude's, unscreened. All electrons are taken to have one mean free path λ, which isn't calculated. Correlations that make electrons heavier are left out."], "caution": "Some of these results are doubtful; see the notes after them.", "structure": {"cell": {"a": 3.961, "b": 13.757, "c": 10.749}, "sites": [["Y", "4a", 0, 0, 0], ["Bi", "4c", 0, 0.1967, 0.25], ["Pd", "4c", 0, 0.5546, 0.25], ["Se", "4c", 0, 0.9256, 0.25], ["Se", "8f", 0, 0.3527, 0.5429]], "relaxed_in": "r²SCAN+rVV10", "starting_structure": "a calculated one from the Open Quantum Materials Database"}, "values": {"plasma_frequency_eV": 0.58, "rms_fermi_velocity_1e5_m_per_s": 2.77, "resistivity_times_mean_free_path_1e-16_ohm_m2": 432, "lowest_plasma_frequency_eV": 0.42, "highest_plasma_frequency_eV": 0.67, "resistivity_times_mean_free_path_along_best_axis_1e-16_ohm_m2": 316, "resistivity_times_mean_free_path_along_worst_axis_1e-16_ohm_m2": 688}, "ground_state": {"method": "r²SCAN+rVV10", "program": "dft", "energy_above_hull_meV_per_atom": 105, "magnetic_order": "none"}, "notes_on_the_results": {"notes": ["The plasma frequency is 0.67 eV along a, 0.62 along b and 0.42 along c, with a root mean square of 0.58. On their own k-mesh, these sums have 0.041 states per eV and atom at the Fermi level.", "The resistivity times λ is 316 × 10⁻¹⁶ Ω m² along a, 431 along b and 688 along c, with a harmonic mean of 432.", "In this method it has few carriers, whose number rests on a slight overlap of the bands, so these figures are only rough.", "The remaining notes are on the crystal's structure and ground state.", "The ground state's bands, in r²SCAN+rVV10, touch or overlap only slightly, and that functional can close a real gap.", "Spin–orbit coupling takes the ground state's density of states at the Fermi level from 0.04 to 0.08 per eV per atom."]}, "run_times": {"this_property": ["r²SCAN+rVV10 single point with band energies, 5 runs (12 atoms, 160 k-points): from 14 s (bands at 66 k-points) to 26 s (bands at 320 k-points) on 16 vCPUs, summing to 97 s.", "BoltzTraP2, band interpolation and Boltzmann transport, 3 runs (12 atoms, 5 bands): from 2 s (66 irreducible k-points) to 2 s (339 irreducible k-points) on 4 vCPUs (AMD EPYC), summing to 6 s.", "Together these used 26 vCPU-minutes."]}}